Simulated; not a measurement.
{"formula": "CoNi2CuAl4", "space_group": "R-3m", "property": "electric field gradients and quadrupole couplings", "method": {"name": "r²SCAN", "program": "dft", "known_error": "In our tests on 74 crystals, none a known magnet or with a U, 83 quadrupole couplings lay typically 10% from the measured ones, but small ones can be far off, and in four salts with nearly degenerate d orbitals Fe's Mössbauer splittings were mostly 1.6 to 3 times too large."}, "notes": ["The gradients are those of the magnetic state, whose order, uneven filling of the orbitals or slight distortion can give a site a gradient or an asymmetry that the structure's symmetry forbids.", "The remaining notes are on the crystal's structure and ground state.", "r²SCAN puts the magnetic metals Cr, Fe and Co too low in energy beside many of their compounds, so one that has been made can seem unstable, most of all where that element is among its competing phases.", "r²SCAN can give a metal moments that are too large, or that the real one lacks, and can choose the wrong order."], "caution": "Some of these results are doubtful; see the notes after them.", "values": {"sites": null}, "structure": {"cell": {"a": 4.071, "c": 19.995}, "sites": [["Co", "3a", 0, 0, 0], ["Ni", "6c", 0, 0, 0.2509], ["Cu", "3b", 0, 0, 0.5], ["Al", "6c", 0, 0, 0.1231], ["Al", "6c", 0, 0, 0.3733]], "relaxed_in": "r²SCAN", "starting_structure": "a calculated one from the Alexandria database"}, "ground_state": {"method": "r²SCAN", "program": "dft", "energy_above_hull_meV_per_atom": 15, "magnetic_order": "antiferromagnetic"}, "notes_on_the_results": {"notes": ["The gradients are for atoms at rest. Vzz is the tensor's principal value of largest size, in 10²¹ V/m², and η its asymmetry. C_Q is the size of eQVzz/h, for ⁶³Cu, which has spin 3/2 and Q = −220 mb (Stone, IAEA, INDC(NDS)-0833, 2021). A site's number counts its element's sites in the structure's order. None is given as a value, since a gradient at Cu didn't settle.", "The gradient at Cu didn't settle, since its Vzz of about −0.13 changes by 0.07 on a coarser mesh of k-points.", "Vzz at other sites: Co +0.22, Ni +0.23, Al1 −0.59, Al2 +0.76.", "At another element's site that isn't called unsure, a coarser mesh of k-points may change the gradient by up to a quarter, or by 0.04 × 10²¹ V/m² where it is small."]}, "run_times": {"this_property": ["r²SCAN single point with electric field gradients, 2 runs (16 atoms, spin-polarised): 27 s (432 k-points) and 53 s (1,024 k-points) on 16 vCPUs (AMD EPYC)."]}}